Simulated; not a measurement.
{"formula": "La3Cu3Sb4", "space_group": "I-43d", "property": "point defect", "of": {"defect": "Cu vacancy"}, "method": {"name": "r²SCAN supercell at one k-point, searched from several starting structures in PBEsol, corrected for its size, and set against HSE06's band edges", "program": "VASP 6.6.1, with our DFT code for the band edges and the permittivity, and pydefect 0.10.1 for the correction"}, "caution": "Some of these results are doubtful; see the notes after them.", "structure": {"cell": {"a": 9.888}, "sites": [["La", "12a", 0.375, 0, 0.25], ["Cu", "12b", 0.875, 0, 0.25], ["Sb", "16c", 0.0779, 0.0779, 0.0779]], "relaxed_in": "r²SCAN", "starting_structure": "a calculated one from the Materials Project"}, "values": {"host_band_gap_eV": 0.54, "stable_charges": [0, -1], "transition_levels": [{"charges": "0/-1", "above_valence_band_eV": 0.02, "below_conduction_band_eV": 0.51, "kind": "shallow acceptor"}], "formation_energy_with_fermi_level_at_valence_band_top_eV": {"0": 0.43, "-1": 0.45}, "formation_energy_with_fermi_level_in_mid_gap_eV": 0.18, "growth_for_these_energies": {"favours_the_defect": "most", "chemical_potentials_from_elements_at_0_K_eV": {"Cu": -0.03}, "in_equilibrium_with": ["solid LaSb from the Materials Project", "solid LaCuSb₂ from the Materials Project"]}, "opposite_growth": {"chemical_potentials_from_elements_at_0_K_eV": {"Cu": 0.0}, "in_equilibrium_with": ["elemental Cu"], "adds_to_formation_energy_eV": 0.03}}, "ground_state": {"method": "r²SCAN", "program": "our DFT code", "energy_above_hull_meV_per_atom": 0, "magnetic_order": "none"}, "notes_on_the_results": {"notes": ["Charges from +1 to −1 were calculated, in a supercell of 60 atoms whose images lie 9.9 Å apart. There, at one mean-value k-point, away from Γ, VASP relaxed five defect structures with PBEsol, and then, with r²SCAN, the best at each charge that the defect held. A relaxation stops, often at its first step in the second functional, once it is predicted to gain under 4 meV more in the first or 8 meV in the second, and that gain is counted. One that runs out of steps may have up to 50 meV left. The size correction (after Kumagai and Oba) uses a static permittivity of 25, from our DFT code's perturbation theory with r²SCAN. That functional gives this crystal a direct gap of only 0.43 eV, so the permittivity is a rough one, from a coarse k-mesh that avoids the points of high symmetry.", "Aligned by the mean electrostatic potential, HSE06's valence-band top lies 0.15 eV below r²SCAN's, and its conduction-band bottom 0.02 eV below r²SCAN's, whose gap is 0.41 eV with the supercell's settings. These values leave out spin–orbit coupling, which narrows the ground state's gap by 0.10 eV. Unless it is said below, a deep level stays put while those edges move, so its depth changes by that edge's shift.", "The level (0/−1) is shallow: no deeper state of its hole was found by a search that began in PBEsol, and a hydrogen-like model with a calculated band mass of 1 free-electron masses binds it by roughly 0.022 eV.", "At a charge of −1, its 4 nearest Sb (at first 2.74 Å away) move about 0.05 Å outwards, and its 4 nearest La (at first 3.03 Å away) move about 0.15 Å inwards.", "Much of the conduction-band bottom lies on La, whose 4f levels r²SCAN misplaces, so the defect's levels are less sure than usual.", "With the Fermi level less than 0.09 eV below the conduction-band bottom its energy is below zero, so it would form until it had pushed the Fermi level back.", "The remaining notes are on the crystal's structure and ground state.", "The ground state's band edges weren't searched for again with spin–orbit coupling, so its gap with that may be too wide.", "In r²SCAN, a gap as narrow as this crystal's is often half the real one, or less."], "on_the_method": {"known_error": "This sort of defect wasn't checked systematically, but donors' levels deeper than 0.1 eV were 0.4 eV from measured ones on average, and anion vacancies' 0.6 eV; formation energies were 0.5 eV off for Schottky and Frenkel pairs, nearly all in halides, and a like calculation of neutral oxygen vacancies was 0.8 eV off."}}, "run_times": {"this_property": ["Our DFT code, r²SCAN single point (20 atoms, 3×3×3 k-mesh): 12 s on 4 vCPUs (Intel Xeon 6975P-C).", "Our DFT code, HSE06 single point with band energies (20 atoms, 32 k-points, bands at 1 k-point): 5.2 min on 16 vCPUs (Intel Xeon).", "Our DFT code, r²SCAN single point with band energies (20 atoms, 4×4×4 k-mesh, bands at 4 k-points): 39 s on 4 vCPUs (Intel Xeon).", "Our DFT code, r²SCAN DFPT permittivity and Born charges with their ground state (20 atoms, 3×3×3 k-mesh): 15 min on 16 vCPUs (Intel Xeon).", "Our DFT code, r²SCAN DFPT Γ-point phonons with their ground state (20 atoms, 3×3×3 k-mesh): 24 min on 16 vCPUs (AMD EPYC).", "pydefect, finite-size charge corrections, 4 runs: 2 to 3 s each on 4 vCPUs (AMD EPYC), summing to 9 s.", "Its runs, timed or not, include those on the perfect crystal, and any on an element, but not those behind its hull of competing phases."]}}